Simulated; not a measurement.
{"material": "amorphous Al₄₇B₃₄Si₁₉ oxynitride with 5% N", "nominal_atomic_percent": {"Al": 18.39, "B": 13.3, "N": 3.04, "O": 57.83, "Si": 7.43}, "how_its_cells_were_made": "The learned potential PET-MAD-S 1.6 cooled 6 melts of about 98 atoms (starting temperature 3200 to 4300 K) at 89 to 120 K/ps, with its pressure corrected to DFT's, to 45% of their starting temperature, and then to 300 K in a few ps. VASP, in r²SCAN+rVV10 without spin, then relaxed each glass's atoms and volume at 0 K. Springs kept the hot anions from pairing. So fast a quench leaves more disorder than a real glass has, and the composition may really crystallise or unmix.", "caution": "Some of these results are doubtful; see the notes after them.", "cell": "Number 5 of 6. One cell's values scatter about the glass's.", "atoms_in_the_cell": {"Al": 18, "B": 13, "N": 3, "O": 56, "Si": 7}, "structure": {"method": "A learned potential's quench, last relaxed in r²SCAN+rVV10 by our DFT code.", "cubic_cell_side_angstrom": 10.487, "positions_angstrom": {"Al": [[4.53, 9.2, 9.72], [9.48, 6.9, 1.46], [2.68, 10.05, 2.03], [10.34, 3.78, 7.03], [0.85, 4.13, 4.46], [9.91, 4.01, 1.97], [0.56, 1.06, 5.82], [9.27, 5.27, 9.46], [5.34, 8.96, 1.78], [1.63, 6.18, 6.22], [8.36, 4.38, 5.01], [4.81, 2.93, 6.81], [1.78, 8.83, 6.29], [4.18, 10.1, 7.19], [0.6, 1.23, 0.23], [6.9, 3.88, 2.38], [8.31, 1.55, 0.79], [3.42, 1.64, 8.83]], "B": [[2.87, 2.15, 3.14], [2.4, 7.78, 3.73], [3.21, 3.91, 4.75], [5.33, 9.97, 4.32], [6.9, 9.21, 7.78], [7.61, 3.77, 7.57], [10.41, 7.82, 8.28], [6.0, 5.33, 9.96], [7.08, 7.65, 0.17], [1.34, 6.26, 2.25], [5.54, 4.27, 4.59], [9.54, 8.01, 3.86], [3.36, 7.46, 8.08]], "N": [[4.52, 3.48, 5.14], [0.46, 2.94, 0.85], [2.39, 3.16, 3.82]], "O": [[1.02, 0.06, 1.54], [4.94, 9.97, 5.51], [9.25, 6.88, 3.22], [9.62, 3.87, 3.88], [6.22, 4.2, 0.2], [9.01, 0.5, 1.97], [3.73, 7.67, 9.31], [2.74, 9.05, 3.43], [3.26, 1.13, 2.52], [5.15, 7.39, 2.38], [2.47, 6.72, 2.91], [3.93, 9.57, 0.93], [7.82, 10.05, 8.31], [3.35, 8.4, 7.06], [9.15, 8.26, 5.16], [1.92, 0.01, 6.21], [6.1, 8.68, 0.19], [2.38, 4.63, 9.93], [1.69, 1.96, 9.39], [4.92, 5.36, 9.11], [7.08, 5.62, 2.47], [0.21, 0.85, 4.09], [3.46, 3.55, 7.86], [5.59, 9.39, 8.15], [5.52, 2.84, 2.07], [5.22, 5.56, 4.26], [6.38, 3.35, 7.33], [0.82, 7.65, 7.22], [7.93, 5.88, 5.76], [2.47, 4.96, 5.23], [7.99, 4.44, 8.67], [2.88, 6.14, 7.7], [0.13, 4.07, 8.78], [9.38, 5.28, 0.72], [4.33, 1.36, 7.28], [10.26, 8.96, 3.17], [9.91, 0.76, 7.15], [0.81, 5.07, 2.7], [8.34, 3.09, 1.71], [1.86, 7.58, 5.03], [3.42, 10.34, 8.91], [6.8, 6.44, 10.08], [0.19, 5.21, 6.04], [8.63, 3.5, 6.59], [10.27, 9.12, 8.72], [5.71, 10.06, 3.11], [9.52, 0.88, 9.86], [6.73, 7.7, 4.36], [8.27, 7.92, 0.73], [6.83, 3.77, 4.27], [0.79, 2.79, 5.96], [4.27, 2.34, 10.17], [0.75, 7.06, 1.33], [6.74, 1.54, 0.1], [9.77, 6.78, 8.82], [7.23, 8.19, 6.93]], "Si": [[10.28, 0.03, 2.8], [5.6, 2.64, 0.47], [1.2, 3.5, 9.95], [3.45, 4.89, 8.73], [7.77, 7.46, 5.59], [9.38, 10.46, 8.44], [6.1, 6.57, 3.33]]}}, "density": {"method": "The volume that VASP's r²SCAN+rVV10 gave after the learned potential's quench.", "known_error": "It was 4% from the measured density (root mean square) in 45 oxide glasses and dense films.", "g_per_cm3": 2.53}, "thermal_conductivity": {"method": "Calculated by the harmonic theory of Allen and Feldman, in r²SCAN+rVV10 without spin, by our plane-wave PAW DFT code. That relaxed the cell's atoms again at its volume, to 0.003 eV/Å, and found its force constants by perturbation theory, at 500 eV and Γ. They were interpolated to 4×4×4 wavevectors, with the long-ranged forces of the Born charges. A mode's diffusivity sums its couplings to the others by the heat flux, and we gave that sum's delta function a Gaussian's standard deviation of 1.7 meV, which is four spacings of the lower half of the modes. The modes have Bose–Einstein statistics, and the structure is frozen at every temperature. Anharmonicity, the long free paths of sound waves, any electrons' heat and a film's interfaces are left out.", "known_error": "It usually reads low, and it failed its check on films. For about 55 bulk oxide glasses at room temperature, it gave a median 0.8 of the measured value, and 0.65 to 1.1 for eight in ten. About a quarter of those were measured as diffusivities, which we multiplied by our own heat capacities. For 19 oxide and nitride films the median was 0.8 too, but that range was 0.5 to 1.6, and it predicted the changes between one laboratory's films no better than assuming none. In–Zn and In–Ga–Zn oxides read 0.45 to 0.75, and no oxide of Hf or Zr could be checked. Other temperatures are nearly unchecked, and the cold values can be much lower still, as Si₃N₄'s was at 100 K.", "at_300_k_w_per_m_k": 0.935, "along_x_y_and_z_at_300_k_w_per_m_k": [0.882, 0.948, 0.975], "by_temperature_w_per_m_k": {"100 K": 0.416, "150 K": 0.611, "200 K": 0.753, "250 K": 0.858, "300 K": 0.935, "400 K": 1.04, "500 K": 1.1, "600 K": 1.14}}, "dielectric_response": {"method": "Perturbation theory in r²SCAN+rVV10 by our DFT code, on a shifted 2×2×2 mesh, with the ions' part from the harmonic modes at Γ. One soft mode can dominate that part in a cell.", "known_error": "These weren't themselves checked against measurements. In 356 oxide cells both constants were a median 2% above those of a method in VASP, whose static constant erred by about 25% against measured oxides. That one was 1.6 to 1.8 times too high for five of nine films with much La or Zr, and only 0.4 to 0.6 of the four highest measured constants, those of Nb₂O₅, SrTa₂O₆, LaLuO₃ and a bismuth borate.", "electronic_dielectric_constant": 2.52, "static_dielectric_constant": 5.92, "mean_born_charges_e": {"Al": 2.78, "B": 2.17, "N": -1.94, "O": -1.69, "Si": 3.17}}, "notes_on_the_results": {"caution": ["In this cell, as last relaxed in r²SCAN+rVV10 by our DFT code, boron has only two neighbours within 2 Å at 2 of 13 sites. The learned potential's fast quench often leaves such atoms, which a real glass needn't have. In r²SCAN+rVV10, cells with them typically have a harmonic mode at 1,800 to 2,100 cm⁻¹, which cells without them lack."]}, "run_times": ["r²SCAN+rVV10 relaxation, perturbation theory with a field and Allen–Feldman sums in our DFT code (97 atoms): 354 s on 16 vCPUs (AMD EPYC)."]}